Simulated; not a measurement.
{"formula": "CsFeVSe3", "space_group": "P2_1/m", "property": "magnetic ground state among collinear orders", "method": {"name": "r²SCAN", "program": "dft", "known_error": "On metals of V to Ni other than oxides and halides in our tests, it told rightly whether a magnet has a net moment or is an antiferromagnet in 82 of 96, made strong magnets' net moments 14% too large on average, and gave moments to 13 of 22 that have no magnetic order. Its competing phases and elements may have used any of our builds. Put on one zero, their energies agreed within 0.13 meV per atom in nine of ten, but about one magnetic run in fifty ended in another state."}, "notes": ["The moments are spins alone, and a site's is that within a sphere whose radius is about 0.4 of its atom's shortest bond.", "A label such as Se1 counts that element's sites, in the structure's order.", "Moments that are too large can reverse the polarisation's sign, as they do in iron.", "In our tests r²SCAN made most magnetic metals' net moments too large, a few by over half. A weak moment can be several times too large, and even a large one may not be real.", "Without a U, r²SCAN can turn an insulating sulfide or selenide with moments into a metal, as r²SCAN did GaV₄S₈ in our tests, though most such metals had no gap in HSE06 either."], "caution": "Some of these results are doubtful; see the notes after them.", "values": {"magnetic_order": "ferrimagnetic", "kind_of_order_is_decided_in_this_method": true, "net_moment_μB_per_formula_unit": 1.98, "magnetisation_T": 0.15, "site_moments_μB": {"Fe": 3.29, "V": -1.8, "Se1": 0.12, "Se2": 0.15, "Se3": 0.12}, "spin_polarisation_at_fermi_level_percent": -77, "list_of_orders": [{"order": "spins opposed in none of the Fe–Fe pairs at 2.67 Å, all of the Fe–V pairs at 3.12 Å, none of the V–V pairs at 3.86 Å and none of the Fe–V pairs at 8.02 Å", "energy_meV_per_magnetic_atom": -0.2}, {"order": "the ground state's order (spins opposed in none of the Fe–Fe pairs at 2.67 Å, all of the Fe–V pairs at 3.12 Å, none of the V–V pairs at 3.86 Å and all of the Fe–V pairs at 8.02 Å)", "energy_meV_per_magnetic_atom": 0}, {"order": "spins opposed in none of the Fe–Fe pairs at 2.67 Å, all of the Fe–V pairs at 3.12 Å, all of the V–V pairs at 3.86 Å and all of the Fe–V pairs at 8.02 Å", "energy_meV_per_magnetic_atom": 21}, {"order": "spins opposed in all of the Fe–Fe pairs at 2.67 Å, all of the Fe–V pairs at 3.12 Å, none of the V–V pairs at 3.86 Å and all of the Fe–V pairs at 8.02 Å", "energy_meV_per_magnetic_atom": 83}]}, "structure": {"cell": {"a": 9.251, "b": 3.787, "c": 10.156, "beta": 117.41}, "sites": [["Cs", "2e", 0.0117, 0.25, 0.2515], ["Fe", "2e", 0.5176, 0.25, 0.5992], ["V", "2e", 0.4754, 0.25, 0.1538], ["Se", "2e", 0.3477, 0.25, 0.8692], ["Se", "2e", 0.6678, 0.25, 0.4432], ["Se", "2e", 0.7213, 0.25, 0.8518]], "relaxed_in": "r²SCAN", "starting_structure": "a calculated one from the Open Quantum Materials Database"}, "ground_state": {"method": "r²SCAN", "program": "dft", "energy_above_hull_meV_per_atom": 66}, "notes_on_the_results": {"notes": ["By their coarse meshes of k-points, the list's energies can be several meV off.", "The polarisation is averaged over about 0.1 eV, and is negative since it favours the minority spin.", "Spins are parallel out to 2.67 Å, and opposed in all of the Fe–V pairs at 3.12 Å and in none of the Fe–Fe pairs at 3.79 Å.", "This is the lowest state found from 27 collinear starts. The list's distances and energies, per Fe or V atom, are from rougher runs with fewer k-points, on the structure relaxed from parallel spins. The differences below zero are too small for those runs to tell, and the lowest had no final run. Some spins of a parallel start turned over by themselves, so there is no relaxed parallel state to compare with. The list leaves out further states, from +22 up.", "The majority spin has a gap of 1.11 eV, with the Fermi level within 0.05 eV of its lower edge."]}}